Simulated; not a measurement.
{"formula": "Sn3Te2S", "space_group": "Immm", "property": "surface energy and work function", "of": {"face": "(1 0 1)", "terminations": ["Te, with Sn at 0.10 Å beneath it as cut", "SnS, with Te at 1.34 Å beneath it as cut"]}, "method": {"name": "r²SCAN+rVV10 on a slab", "program": "dft", "known_error": "In our r²SCAN tests, work functions were 0.2 eV too low on average and up to 0.7 (37 faces of 16 crystals), and five elements' mean surface energies within 21% of measurement; compounds' are untested."}, "notes": ["The surface stress is rough: in our test on one face of a metal, it went from 0.8 to 1.9 N/m with the mesh and the thickness.", "The cut breaks 9.4 Sn–Te (3.13 to 3.16 Å) and 4.7 Sn–S (2.91 Å) bonds per nm², for the two new faces together.", "The slab's two sides differ, so its energy and stress are their means, and any pair of numbers is in the order of the terminations.", "The slab is bare and stoichiometric. A learned potential (PET-OMat) chose its cut and starting positions, from which r²SCAN+rVV10 relaxed it, with its middle held. A reconstruction may have been missed, and no other thickness was tried.", "The values leave out spin–orbit coupling.", "The remaining notes are on the crystal's structure and ground state.", "The ground state's two gaps alone don't show whether spin–orbit coupling has inverted the bands."], "caution": "Some of these results are doubtful; see the notes after them.", "values": {"mean_surface_energy_J_per_m2": 0.34, "work_function_eV": null, "mean_tensile_surface_stress_averaged_over_directions_N_per_m": 0.0, "outer_atoms_move_out_from_slab_middle_A": [{"Te": 0.04}, {"Sn": -0.09, "S": -0.24}]}, "structure": {"cell": {"a": 4.342, "b": 6.194, "c": 13.003}, "sites": [["Sn", "2a", 0, 0, 0], ["Sn", "4i", 0, 0, 0.3506], ["Te", "4j", 0.5, 0, 0.1737], ["S", "2d", 0.5, 0, 0.5]], "relaxed_in": "r²SCAN+rVV10", "starting_structure": "a calculated one from the Alexandria database", "slab": {"atoms": 24, "thickness_A": 16.5, "surface_cell": {"a": 6.19, "b": 7.52, "gamma": 114.3}}}, "ground_state": {"method": "r²SCAN+rVV10", "program": "dft", "energy_above_hull_meV_per_atom": 71, "magnetic_order": "none"}, "notes_on_the_results": {"notes": ["The crystal has next to no gap, but the slab has one of 0.28 eV, and its Fermi level is taken at the middle of that. So its levels are unreliable, and aren't given as values.", "Relaxed in a learned potential, the crystal itself gains a little by distorting, which may have lowered this surface energy by up to 0.03 J/m².", "The atoms of so soft a crystal can stay where the learned potential left them, with forces under the limit, so the outer atoms' moves are unsure.", "Another cut of this face gives 0.37 J/m².", "Another cut of this face, which the learned potential puts about as low or lower, wasn't calculated to the end or failed a check.", "The remaining notes are on the crystal's structure and ground state.", "The ground state's bands, in r²SCAN+rVV10, touch or overlap only slightly, and that functional can close a real gap."]}, "run_times": {"this_property": ["The learned potential PET-OMat, first guess at the structure, which DFT may not use (6 atoms): 6 s on 4 vCPUs (AMD EPYC).", "The learned potential PET-OMat, screening and relaxations of candidate slabs, 4 runs (at most 128 atoms): from 30 s (1 face) to 2.8 min (14 faces) on 16 vCPUs, summing to 5.2 min.", "r²SCAN+rVV10 relaxation in a fixed cell, 7 runs (cell with vacuum): from 34 s (12 atoms, 54 k-points, 6 steps) to 6.0 min (48 atoms, 20 k-points, 6 steps) on 16 vCPUs (Intel Xeon), summing to 15 min.", "r²SCAN+rVV10 single point, 13 runs: from 13 s (12 atoms, 117 k-points, cell with vacuum) to 3.7 min (48 atoms, 40 k-points, cell with vacuum) on 16 vCPUs, summing to 16 min.", "r²SCAN+rVV10 single point with band energies, 6 runs (cell with vacuum): from 17 s (12 atoms, 117 k-points, bands at 26 k-points) to 1.8 min (36 atoms, 52 k-points, bands at 21 k-points) on 16 vCPUs (Intel Xeon), summing to 7.7 min.", "Together these used 12 vCPU-hours.", "These runs were for 7 cuts of its faces together."]}}